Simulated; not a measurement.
{"formula": "CeScNi2Ge2", "space_group": "P-3m1", "property": "electric field gradients and quadrupole couplings", "method": {"name": "r²SCAN", "program": "our DFT code", "known_error": "In our tests on 74 crystals, none a known magnet or with a U, 83 quadrupole couplings lay typically 10% from the measured ones, but small ones can be far off, and in four salts with nearly degenerate d orbitals Fe's Mössbauer splittings were mostly 1.6 to 3 times too large."}, "notes": ["The gradients are for atoms at rest. Vzz is the tensor's principal value of largest size. A coupling is the size of eQVzz/h, for the isotope's tabulated quadrupole moment Q (Stone, IAEA, INDC(NDS)-0833, 2021).", "Spin–orbit coupling is left out, which can move the gradients at and beside Ce. In our tests it moved some heavy elements' by next to nothing, and Bi's in Bi₂Se₃ by over half.", "The gradient at Ni is less sure than the known error says. In our repeats of gradients over 0.3 × 10²¹ V/m² that passed our other checks, our DFT code's and VASP's sizes differed by over a quarter at 17 of 48 sites of Ni and 12 of 44 of Ir, against 4% of all others.", "The gradients are those of the magnetic state, whose order, uneven filling of the orbitals or slight distortion can give a site a gradient or an asymmetry that the structure's symmetry forbids. Where it makes a site's atoms differ, the largest is given. An NQR line leaves out the hyperfine field of that order, which would split it.", "The remaining notes are on the crystal's structure and ground state.", "r²SCAN leaves the 4f electron of trivalent Ce at the Fermi level, which can make an insulator a metal. A partly filled 4f shell has several states in r²SCAN, and a calculation can end in one that is up to 0.1 eV per atom above the lowest.", "r²SCAN can give a metal moments that are too large, or that the real one lacks, and can choose the wrong order."], "caution": "Some of these results are doubtful; see the notes after them.", "values": {"sites": {"Ce": {"Vzz_1e21_V_per_m2": null}, "Sc": {"Vzz_1e21_V_per_m2": 1.47, "asymmetry": 0.01, "Vzz_axis": "along c", "isotope": "45Sc", "quadrupole_coupling_size_MHz": 7.81, "highest_NQR_line_MHz": 1.67}, "Ni": {"Vzz_1e21_V_per_m2": 4.15, "asymmetry": 0.0, "isotope": "61Ni", "quadrupole_coupling_size_MHz": 16.3, "highest_NQR_line_MHz": 8.13}, "Ge": {"Vzz_1e21_V_per_m2": 7.95, "asymmetry": 0.0, "isotope": "73Ge", "quadrupole_coupling_size_MHz": 37.7, "highest_NQR_line_MHz": 6.28}}}, "structure": {"cell": {"a": 4.18, "c": 6.988}, "sites": [["Ce", "1a", 0, 0, 0], ["Sc", "1b", 0, 0, 0.5], ["Ni", "2d", "1/3", "2/3", 0.3195], ["Ge", "2d", "1/3", "2/3", 0.7118]], "relaxed_in": "r²SCAN", "starting_structure": "a calculated one from the Alexandria database"}, "ground_state": {"method": "r²SCAN", "program": "our DFT code", "energy_above_hull_meV_per_atom": 0, "magnetic_order": "antiferromagnetic"}, "notes_on_the_results": {"notes": ["In 10²¹ V/m², Vzz comes out as −3.21 (asymmetry 0.06) at Ce. That isn't given as a value, since the f shell may be partly filled, and this calculation can't be relied on for which of its orbitals are filled.", "At Ni and Ge, a coarser mesh of k-points may change the gradient by up to a quarter, or by 0.04 × 10²¹ V/m² where it is small."]}, "run_times": {"this_property": ["Our DFT code, r²SCAN single point with electric field gradients, 2 runs (24 atoms, spin-polarised): 2.1 min (200 k-points) and 7.7 min (490 k-points) on 16 vCPUs (Intel Xeon)."]}}